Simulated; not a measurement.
{"material": "amorphous SiO₂/largely crystalline HfO₂ with an oxide layer of Sn", "family": "dipole layers between amorphous silica and largely crystalline hafnia", "design": {"dopant": "Sn", "codopant": null, "share": 50}, "added_cations_1e14_per_cm2": {"Sn": 7.26}, "method": "Learned potentials made this structure. NEP89 quenched the two films, and PET-MAD relaxed them, and then, with every mass set to 25 u, melted the middle of the stack at 5000 K, held it at 3200 K for 4.5 ps, cooled it to 1400 K in 9 ps and then to 100 K, and relaxed it. r²SCAN at 500 eV (PAW, Γ point, dipole correction) then relaxed it for up to 12 steps, towards 0.12 eV/Å. Atoms tagged 0 stayed where the potentials put them, and those tagged 2 moved as one body. The undoped stacks' and crystalline oxides' values were calculated beforehand in the DFT code, with the same PAW files. A threshold shift is the vacuum step of a blank, which is the same stack with a layer of HfO₂, less this stack's.", "check_against_measurements": "This method missed its check: for six elements, differences between mean shifts were 0.32 V off, where 0.25 was allowed and predicting no change gives 0.44. That supports a large change's direction, and not its size. The other quantities are unchecked. No measured shift was compared for Sn.", "limits": "There is no silicon channel, gate metal or fixed charge, and the layer was put at the interface by hand. The potentials have no explicit long-range electrostatics. PET-MAD's energies favour large dipoles more than r²SCAN's do, so it probably exaggerates differences between layers. The slab's free faces can set its gap. The melt's height is fixed by an assumed volume for each oxide, which the added thickness mostly repeats.", "note": "This is one small glass. Its step scatters from glass to glass by 0.6 to 1.2 V, depending on the layer, so only the mean of many is a prediction. A state's shares are as the DFT code divides it among the atoms, and another division would give other shares.", "zero_of_the_shifts": "The blank only adds HfO₂ to HfO₂, which should shift nothing, yet its vacuum step lies 0.26 ± 0.05 V from that of the stack with no layer, for an unknown cause. So the zero of these shifts is unsure by about that much, and those from the blank were mostly more negative than the measured ones. This layer's mean shift is negative from the blank and positive from the stack with no layer, so the calculation doesn't show which way it moves a threshold.", "threshold_shift_of_all_cells_V": {"mean": -0.005, "standard_error": 0.066, "cells": 121, "mean_from_the_stack_with_no_layer": 0.246}, "r2SCAN": {"vacuum_step_hafnia_less_silica_eV": -1.64, "slab_gap_eV": 3.081, "highest_filled_state_shares": {"Si": 0.0, "O": 0.94, "Hf": 0.06, "Sn": 0.0}, "lowest_empty_state_shares": {"Si": 0.03, "O": 0.59, "Hf": 0.06, "Sn": 0.33}, "threshold_shift_V": 0.48, "largest_force_left_eV_per_angstrom": 0.116, "dopants": {"Sn": {"effective_coordination_number": 5.27, "oxygen_bond_angstrom": 2.045, "share_of_its_oxygens_on_Si": 0.43, "share_of_its_oxygens_on_Hf": 0.6}}, "Si_O_Si_bridges": 39, "oxygens_on_one_Si": 19, "O_O_bonds": 0}, "structure_from_the_learned_potentials": {"cell_angstrom": [10.5, 10.5, 30.0], "elements": "Si Si O O Si O Si O Si Si O O O O O O Si O O Si O O Si O O O O O Si O O O O Si O O Si Si O O Si O Si Si O O Si Si O O O O O O Si O O O O O O O Si O O Si O Si Si O O Si O O O O O O Hf O Hf O O O Hf O O O O O O O Hf O O Hf O O O Hf O Hf Hf Hf Hf O Hf O Hf Hf O Hf O O O O O Hf O O Hf Hf O O Hf Hf O O O O O O O O O Hf Hf O O O Hf O Hf Hf O O Sn O O O O Sn Sn O Sn O O O Sn O Sn O O Sn O O O Sn", "tags": "010100001110000111011110010011111110011000011100010101100011100111101110222111122111211111221222111121221221211221212112212121111211122211211112111111111111111111111111", "positions_angstrom": [[4.026, 0.804, 6.367], [7.583, 3.4, 12.32], [7.85, 9.579, 5.521], [6.571, 7.504, 9.854], [6.425, 9.243, 6.278], [7.815, 1.216, 8.735], [9.622, 6.257, 6.196], [5.628, 2.714, 9.014], [0.35, 9.798, 15.868], [2.896, 2.488, 10.781], [2.338, 5.672, 11.177], [0.784, 2.546, 5.676], [5.471, 4.987, 5.727], [0.204, 5.222, 5.496], [9.85, 6.064, 7.815], [4.16, 6.78, 9.196], [6.891, 2.017, 9.818], [1.736, 10.226, 10.009], [6.724, 6.075, 7.788], [5.759, 6.406, 9.091], [0.127, 4.692, 10.19], [3.747, 3.804, 10.452], [1.151, 4.615, 11.506], [9.876, 7.841, 5.849], [8.093, 5.905, 5.686], [5.965, 0.631, 13.522], [2.8, 4.302, 5.615], [1.184, 4.244, 7.689], [7.303, 8.368, 10.912], [6.4, 0.917, 10.898], [1.563, 6.499, 8.919], [3.81, 1.444, 11.552], [5.992, 3.59, 12.599], [4.782, 4.012, 9.292], [5.853, 5.043, 9.914], [3.598, 0.368, 7.9], [8.024, 10.09, 8.644], [2.718, 6.755, 10.022], [1.897, 10.247, 15.988], [4.524, 2.376, 6.211], [1.084, 0.961, 5.979], [5.212, 10.276, 5.894], [9.383, 9.387, 6.091], [7.977, 6.258, 13.01], [8.301, 10.421, 12.736], [7.939, 9.177, 14.913], [1.238, 4.073, 6.077], [2.177, 0.593, 8.689], [4.113, 4.438, 7.868], [2.596, 9.916, 12.763], [6.049, 7.687, 5.88], [2.695, 8.119, 10.858], [2.629, 0.649, 5.498], [8.224, 9.425, 10.104], [7.218, 8.887, 16.451], [6.734, 9.429, 7.881], [9.28, 9.691, 7.696], [1.032, 0.646, 7.567], [7.79, 2.99, 10.746], [1.662, 3.054, 11.653], [0.674, 4.827, 13.028], [10.432, 10.447, 5.398], [4.257, 4.004, 6.31], [9.181, 6.799, 13.968], [6.538, 6.269, 13.711], [1.825, 9.352, 11.429], [8.233, 7.496, 11.92], [0.467, 5.274, 8.709], [6.753, 0.075, 12.216], [8.139, 2.425, 13.486], [9.514, 2.22, 18.808], [6.55, 6.152, 6.194], [5.475, 10.0, 23.791], [7.941, 8.581, 22.448], [2.925, 10.124, 23.904], [3.25, 5.417, 18.817], [4.535, 3.455, 19.903], [0.204, 1.386, 21.835], [0.522, 1.301, 19.707], [10.448, 10.151, 23.947], [9.777, 1.577, 23.594], [2.921, 4.086, 16.599], [0.256, 8.48, 21.981], [4.365, 10.43, 19.509], [9.544, 4.914, 23.461], [6.88, 6.619, 20.455], [9.087, 4.586, 16.298], [7.579, 8.977, 18.173], [8.677, 2.047, 16.445], [0.147, 5.076, 21.658], [3.036, 6.781, 23.831], [7.965, 4.729, 22.277], [2.853, 3.443, 18.595], [0.54, 3.24, 23.74], [8.41, 6.607, 23.922], [6.696, 10.185, 22.221], [6.809, 2.26, 18.404], [4.021, 1.937, 17.848], [5.305, 5.264, 21.785], [9.788, 6.468, 15.891], [5.504, 1.525, 21.985], [3.635, 8.732, 19.934], [4.18, 8.463, 23.342], [1.87, 3.236, 22.215], [2.278, 6.103, 17.117], [2.692, 8.49, 21.928], [1.581, 10.187, 22.297], [6.251, 5.311, 18.167], [4.232, 1.277, 23.595], [5.353, 1.594, 19.661], [1.015, 2.624, 15.407], [9.602, 8.256, 23.499], [0.35, 6.666, 23.803], [5.196, 8.742, 21.614], [2.77, 5.028, 21.987], [5.662, 8.417, 16.404], [5.757, 1.967, 24.602], [7.339, 3.872, 17.26], [9.39, 7.418, 19.65], [8.627, 3.186, 24.303], [6.906, 6.555, 22.404], [10.417, 5.61, 19.603], [8.015, 1.097, 22.873], [8.692, 5.124, 18.759], [4.299, 5.164, 23.496], [7.626, 6.962, 18.683], [1.432, 1.844, 17.866], [7.164, 0.13, 16.57], [1.037, 5.511, 15.587], [3.456, 3.241, 23.665], [1.649, 10.042, 20.157], [6.211, 3.859, 15.695], [1.434, 7.03, 20.129], [5.528, 6.993, 23.778], [2.71, 1.372, 22.073], [1.663, 6.691, 22.233], [8.063, 0.894, 14.815], [0.406, 6.977, 17.635], [5.988, 4.52, 24.282], [0.859, 4.446, 18.213], [8.136, 0.539, 18.429], [3.565, 5.15, 13.841], [0.388, 8.666, 19.048], [6.817, 3.034, 23.363], [3.328, 2.389, 14.368], [8.345, 4.842, 12.389], [9.52, 8.878, 13.466], [2.353, 2.063, 9.326], [4.192, 0.19, 15.425], [1.645, 2.976, 20.228], [7.0, 0.406, 20.173], [3.934, 0.727, 13.383], [5.399, 4.68, 14.113], [0.336, 8.949, 11.979], [10.359, 3.076, 16.993], [6.211, 9.092, 11.854], [10.212, 9.778, 17.349], [3.216, 7.197, 15.828], [5.052, 5.497, 19.772], [4.85, 7.418, 19.242], [3.76, 8.961, 16.385], [9.665, 10.256, 19.673], [8.025, 7.258, 16.593], [2.82, 1.624, 16.211], [2.613, 8.541, 18.099], [10.021, 0.192, 14.76], [0.208, 8.334, 15.151], [1.979, 4.146, 14.42]]}, "structure_after_r2SCAN": {"cell_angstrom": [10.5, 10.5, 30.0], "elements": "Si Si O O Si O Si O Si Si O O O O O O Si O O Si O O Si O O O O O Si O O O O Si O O Si Si O O Si O Si Si O O Si Si O O O O O O Si O O O O O O O Si O O Si O Si Si O O Si O O O O O O Hf O Hf O O O Hf O O O O O O O Hf O O Hf O O O Hf O Hf Hf Hf Hf O Hf O Hf Hf O Hf O O O O O Hf O O Hf Hf O O Hf Hf O O O O O O O O O Hf Hf O O O Hf O Hf Hf O O Sn O O O O Sn Sn O Sn O O O Sn O Sn O O Sn O O O Sn", "tags": "010100001110000111011110010011111110011000011100010101100011100111101110222111122111211111221222111121221221211221212112212121111211122211211112111111111111111111111111", "positions_angstrom": [[4.026, 0.804, 6.367], [7.461, 3.599, 12.29], [7.85, 9.579, 5.521], [6.64, 7.449, 9.896], [6.425, 9.243, 6.278], [7.815, 1.216, 8.735], [9.622, 6.257, 6.196], [5.628, 2.714, 9.014], [0.328, 10.14, 15.656], [2.84, 2.544, 10.748], [2.306, 5.68, 11.172], [0.784, 2.546, 5.676], [5.471, 4.987, 5.727], [0.204, 5.222, 5.496], [9.85, 6.064, 7.815], [4.175, 6.822, 9.241], [6.881, 2.029, 9.805], [1.775, 10.232, 10.008], [6.724, 6.075, 7.788], [5.769, 6.411, 9.102], [0.06, 4.709, 10.164], [3.714, 3.842, 10.421], [1.083, 4.655, 11.452], [9.876, 7.841, 5.849], [8.093, 5.905, 5.686], [5.841, 0.741, 13.464], [2.8, 4.302, 5.615], [1.184, 4.244, 7.689], [7.271, 8.438, 10.902], [6.306, 0.936, 10.837], [1.57, 6.5, 8.927], [3.748, 1.521, 11.548], [5.874, 3.801, 12.613], [4.779, 4.011, 9.281], [5.842, 5.04, 9.911], [3.598, 0.368, 7.9], [8.024, 10.09, 8.644], [2.713, 6.782, 10.041], [1.834, 10.701, 15.726], [4.524, 2.376, 6.211], [1.084, 0.961, 5.979], [5.212, 10.276, 5.894], [9.383, 9.387, 6.091], [7.933, 6.448, 13.001], [8.188, 10.588, 12.673], [7.887, 9.467, 14.915], [1.238, 4.073, 6.077], [2.177, 0.593, 8.689], [4.113, 4.438, 7.868], [2.594, 10.004, 12.783], [6.049, 7.687, 5.88], [2.663, 8.125, 10.918], [2.629, 0.649, 5.498], [8.209, 9.474, 10.11], [7.127, 9.295, 16.422], [6.734, 9.429, 7.881], [9.28, 9.691, 7.696], [1.032, 0.646, 7.567], [7.698, 3.044, 10.771], [1.606, 3.11, 11.623], [0.531, 4.925, 12.932], [10.432, 10.447, 5.398], [4.257, 4.004, 6.31], [9.07, 7.002, 14.022], [6.452, 6.54, 13.595], [1.835, 9.409, 11.451], [8.274, 7.692, 11.942], [0.467, 5.274, 8.709], [6.624, 0.144, 12.185], [8.027, 2.681, 13.488], [9.315, 2.89, 18.721], [6.55, 6.152, 6.194], [5.343, 10.768, 23.73], [7.808, 9.349, 22.387], [2.793, 10.892, 23.843], [3.054, 5.938, 18.635], [4.374, 4.097, 19.821], [0.042, 2.123, 21.771], [0.306, 1.994, 19.676], [10.316, 10.919, 23.886], [9.644, 2.345, 23.533], [2.834, 4.436, 16.446], [0.127, 9.227, 21.927], [4.305, 11.124, 19.564], [9.411, 5.682, 23.4], [6.733, 7.525, 20.419], [8.937, 4.934, 16.246], [7.584, 9.519, 18.086], [8.784, 2.151, 16.388], [0.052, 5.83, 21.592], [2.904, 7.549, 23.771], [7.832, 5.497, 22.216], [2.704, 3.935, 18.508], [0.408, 4.008, 23.68], [8.277, 7.375, 23.861], [6.564, 10.953, 22.16], [6.683, 2.849, 18.225], [3.902, 2.45, 17.802], [5.2, 5.964, 21.709], [9.693, 6.86, 15.934], [5.372, 2.293, 21.924], [3.464, 9.461, 19.944], [4.047, 9.231, 23.281], [1.737, 4.004, 22.154], [2.206, 6.421, 16.823], [2.56, 9.258, 21.867], [1.449, 10.955, 22.237], [6.188, 5.934, 18.312], [4.099, 2.045, 23.534], [5.281, 2.256, 19.604], [0.913, 2.963, 15.358], [9.47, 9.024, 23.438], [0.217, 7.435, 23.742], [5.058, 9.496, 21.571], [2.638, 5.796, 21.926], [5.585, 8.775, 16.472], [5.625, 2.735, 24.542], [7.192, 4.548, 17.305], [9.466, 8.027, 19.552], [8.495, 3.955, 24.242], [6.773, 7.323, 22.343], [10.527, 6.225, 19.445], [7.883, 1.865, 22.812], [8.729, 5.76, 18.718], [4.167, 5.932, 23.435], [7.673, 7.557, 18.744], [1.314, 2.312, 17.86], [6.97, 0.547, 16.437], [0.88, 5.855, 15.411], [3.324, 4.009, 23.604], [1.505, 10.788, 20.128], [6.056, 4.464, 15.754], [1.448, 7.758, 20.069], [5.396, 7.761, 23.717], [2.577, 2.14, 22.012], [1.531, 7.459, 22.172], [8.025, 1.138, 14.728], [0.486, 7.422, 17.567], [5.856, 5.288, 24.222], [0.761, 4.908, 17.997], [8.003, 1.123, 18.229], [3.447, 5.526, 13.876], [0.396, 9.329, 18.895], [6.685, 3.802, 23.302], [3.212, 2.688, 14.276], [8.232, 5.041, 12.322], [9.448, 9.094, 13.372], [2.317, 2.079, 9.304], [4.177, 0.64, 15.483], [1.446, 3.732, 20.16], [6.926, 1.101, 20.099], [3.816, 0.936, 13.41], [5.282, 5.003, 14.039], [0.312, 9.081, 11.952], [10.226, 3.476, 16.887], [6.152, 9.136, 11.826], [10.21, 10.113, 17.134], [3.088, 7.762, 15.776], [4.792, 6.136, 19.726], [4.49, 8.003, 19.27], [3.731, 9.441, 16.448], [9.589, 10.898, 19.404], [7.928, 7.633, 16.631], [2.718, 2.041, 16.179], [2.521, 9.488, 18.079], [9.973, 0.442, 14.507], [0.155, 8.622, 15.035], [1.87, 4.419, 14.313]]}, "run_times": ["melt and quench of 2 cells with the learned potential PET-MAD, 64 runs (168 atoms): 2,210 to 6,397 s each on 4 vCPUs (AMD EPYC, Intel Xeon).", "r²SCAN relaxation, 126 runs (168 atoms): 108 to 1,826 s each on 16 vCPUs (AMD EPYC, Intel Xeon).", "HSE06 single point, 4 runs (168 atoms): 455 to 894 s each on 16 vCPUs (AMD EPYC, Intel Xeon)."]}